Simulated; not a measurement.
{"formula": "Mg2B24C", "space_group": "P-4n2", "property": "Seebeck coefficient against doping and temperature", "of": {"carriers": "holes"}, "method": {"name": "Boltzmann equation at a constant relaxation time, on r²SCAN's bands with spin–orbit coupling", "program": "The DFT code and BoltzTraP2 26.3.1", "known_error": "In our only tests with gaps over 1 eV in r²SCAN, on three oxides and TiCoSb, whose gaps reach 2.2 eV, it fell short of all 14 measured coefficients, typically by a third. Our checks add no k-points between the lines that a note describes, so a value can occasionally be off by several times what they show, above all where many bands cross near an edge, as in a supercell."}, "notes": ["Each mass is that of one parabolic band with as many holes and the same conductivity or Seebeck coefficient.", "The values without an axis are for grains of all orientations side by side.", "While one sign of carrier conducts, the coefficient depends on how the relaxation time changes with energy, and not on its length. The second set of values has scattering in proportion to the density of states, which in doped crystals missed measurements by more, nearly always falling short, and sometimes had the wrong sign.", "The highest power factor is sought among the dopings of 10¹⁷ to 10²¹ per cm³ that give the coefficient the carriers' own sign, and leave the Fermi level within 0.5 eV of the gap.", "Doping only moves the Fermi level in the static crystal's bands, which is crude at 10²¹ per cm³. Phonon drag and polarons are left out, and whether the crystal can be so doped or so heated isn't calculated.", "The remaining notes are on the crystal's structure and ground state.", "The gap in r²SCAN is typically 20 to 30% too narrow, by our tests."], "values": {"net_doping_per_cm3": [1e+18, 1e+19, 1e+20, 1e+21], "seebeck_coefficient_microvolt_per_K": {"300 K": [606, 410, 227, 72], "600 K": [702, 503, 307, 124], "900 K": [746, 548, 350, 159]}, "seebeck_coefficient_with_scattering_by_density_of_states_microvolt_per_K": {"300 K": [498, 303, 141, 55], "600 K": [632, 435, 247, 94], "900 K": [694, 496, 301, 123]}, "seebeck_coefficient_by_axis_microvolt_per_K": {"a": {"300 K": [601, 405, 223, 73], "600 K": [702, 503, 308, 129], "900 K": [753, 555, 358, 171]}, "c": {"300 K": [608, 412, 229, 72], "600 K": [702, 503, 307, 122], "900 K": [743, 545, 347, 155]}}, "conductivity_over_relaxation_time_1e18_per_ohm_m_s": {"300 K": [0.032, 0.32, 3.2, 29], "600 K": [0.03, 0.3, 2.9, 27], "900 K": [0.027, 0.27, 2.7, 25]}, "conductivity_over_relaxation_time_by_axis_1e18_per_ohm_m_s": {"a": {"300 K": [0.013, 0.13, 1.3, 11], "600 K": [0.012, 0.12, 1.2, 11], "900 K": [0.011, 0.11, 1.1, 10]}, "c": {"300 K": [0.07, 0.7, 7.0, 65], "600 K": [0.066, 0.66, 6.5, 61], "900 K": [0.06, 0.6, 6.0, 55]}}, "fermi_level_below_the_valence_band_top_eV": {"300 K": [-0.1, -0.04, 0.03, 0.15], "600 K": [-0.28, -0.16, -0.03, 0.13], "900 K": [-0.47, -0.3, -0.11, 0.1]}, "conductivity_mass_in_electron_masses": {"300 K": [0.89, 0.89, 0.89, 0.97], "600 K": [0.95, 0.95, 0.96, 1.0], "900 K": [1.0, 1.0, 1.0, 1.1]}, "seebeck_mass_in_electron_masses": {"300 K": [2.4, 2.4, 2.6, 2.5], "600 K": [2.5, 2.5, 2.5, 2.4], "900 K": [2.4, 2.4, 2.3, 2.2]}, "highest_power_factor_over_relaxation_time_1e10_W_per_m_K2_s": {"300 K": 21, "600 K": 45, "900 K": 64}, "doping_at_that_power_factor_per_cm3": {"300 K": 3e+20, "600 K": 6e+20, "900 K": 9e+20}, "seebeck_coefficient_at_that_power_factor_microvolt_per_K": {"300 K": 140, "600 K": 161, "900 K": 171}, "gap_of_these_bands_eV": 2.74}, "structure": {"cell": {"a": 8.947, "c": 5.077}, "sites": [["Mg", "2a", 0, 0, 0], ["Mg", "2c", 0, 0.5, 0.25], ["B", "8i", 0.0778, 0.2407, 0.9153], ["B", "8i", 0.0797, 0.3252, 0.5985], ["B", "8i", 0.0926, 0.7692, 0.0874], ["B", "8i", 0.0985, 0.6938, 0.4164], ["B", "8i", 0.116, 0.1283, 0.6245], ["B", "8i", 0.2354, 0.2514, 0.4149], ["C", "2b", 0, 0, 0.5]], "relaxed_in": "r²SCAN", "starting_structure": "a calculated one from the Materials Project"}, "ground_state": {"method": "r²SCAN", "program": "dft", "energy_above_hull_meV_per_atom": 0, "magnetic_order": "none"}, "notes_on_the_results": {"notes": ["The bands have a gap of 2.74 eV, against a gap of 2.74 eV without spin–orbit coupling.", "Within 0.3 eV of their top, the valence bands have maxima at Γ (one valley), at Γ (one valley, shared by 2 bands, 0.04 eV lower), at A (one valley, 0.09 eV lower) and at Γ (one valley, 0.20 eV lower). Valleys with a barrier of under 15 meV between them count as one. Where two bands cross, the interpolation can make the crossing look like a valley.", "The sums count the calculated bands' states within 1.2 eV of the band edges, with BoltzTraP2's limit on the Fermi function's argument (fd._FD_XMAX) set to 60. For the second set, our script finds the mean squared velocity at each energy in bins of 0.005 meV, on up to eight randomly shifted k-meshes.", "BoltzTraP2 interpolated the bands from 271 k-points that symmetry leaves distinct, and misses further points near the edges by about 1 meV. The crystal's lattice planes lie up to 8.9 Å apart, so each k-point near a band edge was put on a line of 12 across the zone, at right angles to those planes. As a check, the sums were repeated with lines of half as many, with other random shifts. That changes the given tables of Seebeck coefficients and conductivities by 1% or less, with a coefficient's size taken as at least 86 μV/K and at most 500."]}, "run_times": {"this_property": ["r²SCAN+SOC single point with band energies, 3 runs (54 atoms, 24 k-points): from 39 s (bands at 18 k-points) to 94 s (bands at 68 k-points) on 16 vCPUs (AMD EPYC), summing to 3.5 min.", "r²SCAN+SOC single point with band energies (54 atoms, 24 k-points, bands at 162 k-points): 9.5 min on 16 vCPUs (Intel Xeon).", "BoltzTraP2, band interpolation and Boltzmann transport, 2 runs (54 atoms, 18 bands): 12 s (208 irreducible k-points) and 13 s (271 irreducible k-points) on 4 vCPUs (AMD EPYC).", "BoltzTraP2, band interpolation and search for valleys (54 atoms, 18 bands, 115 irreducible k-points): 2 s on 4 vCPUs (AMD EPYC).", "Together these used 3.5 vCPU-hours."]}}